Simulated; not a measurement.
{"formula": "Y3MnIn3Ge2", "space_group": "P-62m", "property": "relaxed structure and formation energy", "method": {"name": "r²SCAN", "program": "dft", "known_error": "On magnetic metals in our tests, it missed measured formation enthalpies by 0.08 eV per atom and volumes by 2% on average. Its competing phases and elements may have used any of our builds. Put on one zero, their energies agreed within 0.13 meV per atom in nine of ten, but about one magnetic run in fifty ended in another state."}, "notes": ["A learned potential took the relaxation's first steps, and DFT finished it. No distortion of lower symmetry was looked for, except any that an order of spins or orbitals brings, so the crystal may be unstable against one.", "The hull is built from a list of measured and predicted phases of these elements, in the same method. Most of those were relaxed by a learned potential and then loosely by DFT, which in a few left the potential's cell as it was.", "In our tests the cohesive energies of 22 transition metals missed by 0.4 eV per atom on average, and a compound carries its elements' errors in proportion.", "The states at the Fermi level are averaged over about 0.1 eV.", "Our list of phases has no other structure of this formula, so none was compared.", "r²SCAN can give a metal moments that are too large, or that the real one lacks, and can choose the wrong order."], "structure": {"cell": {"a": 7.402, "c": 4.241}, "sites": [["Y", "3f", 0.4108, 0, 0], ["Mn", "1a", 0, 0, 0], ["In", "3g", 0.7542, 0, 0.5], ["Ge", "2d", "1/3", "2/3", 0.5]], "relaxed_in": "r²SCAN", "before_relaxation": {"source": "a calculated one from the Alexandria database", "space_group": "P-62m", "cell": {"a": 7.384, "c": 4.26}, "sites": [["Y", "3f", 0.4108, 0, 0], ["Mn", "1a", 0, 0, 0], ["In", "3g", 0.757, 0, 0.5], ["Ge", "2d", "1/3", "2/3", 0.5]]}}, "values": {"formation_energy_eV_per_atom": -0.644, "energy_above_hull_meV_per_atom": 47, "cohesive_energy_eV_per_atom": 4.04, "band_gap_eV": 0.0, "states_at_fermi_level_per_eV_per_atom": 0.47, "unenhanced_sommerfeld_coefficient_mJ_per_K2_per_mol_of_atoms": 1.11, "density_g_per_cm3": 6.7, "volume_Å3_per_atom": 22.36, "magnetic_order": "antiferromagnetic", "kind_of_order_is_decided_in_this_method": true, "net_moment_μB_per_formula_unit": 0.0, "dimensions_of_bonding": 3, "is_polar": false, "nearest_neighbours_Å": {"Mn–In": 2.79, "In–Ge": 2.85, "Y–Mn": 3.04}, "neighbours": {"Y": "1 Mn at 3.04 Å, 4 Ge at 3.08 Å and 6 In (2 at 3.31 and 4 at 3.39 Å)", "Mn": "6 In at 2.79 Å and 3 Y at 3.04 Å", "In": "2 Mn at 2.79 Å, 2 Ge at 2.85 Å, 2 In at 3.15 Å and 6 Y (2 at 3.31 and 4 at 3.39 Å)", "Ge": "3 In at 2.85 Å and 6 Y at 3.08 Å"}, "shortest_distances_of_other_pairs_Å": {"Y–Y": 3.87}, "lowest_mixture_of_other_formulas": [{"formula": "YIn3", "space_group": "Pm-3m", "share_of_atoms": 0.444, "formation_energy_eV_per_atom": -0.528, "structure_is_from": "the Materials Project"}, {"formula": "YMnGe", "space_group": "P4/nmm", "share_of_atoms": 0.333, "formation_energy_eV_per_atom": -0.716, "structure_is_by_analogy": true}, {"formula": "YGe", "space_group": "Cmcm", "share_of_atoms": 0.222, "formation_energy_eV_per_atom": -0.977, "structure_is_from": "the Materials Project"}], "energy_above_that_mixture_meV_per_atom": 47}, "notes_on_the_results": {"notes": ["The formation energy is relative to hcp Y (ferromagnetic in r²SCAN, unlike the real metal; the moments lower that metal by about 40 meV per Y atom), antiferromagnetic δ-Mn (lower in r²SCAN than its usual form), tetragonal In and diamond Ge.", "The YMnGe in the mixture lies 12 meV per atom below a measured form, which is in space group Pnma (COD 1533963)."]}, "run_times": {"relaxation_and_ground_state": ["The learned potential PET-OMat, first guess at the structure, which DFT may not use (9 atoms): 8 s on 4 vCPUs (Intel Xeon).", "r²SCAN single point, 6 runs (9 atoms, spin-polarised): from 18 s (54 k-points) to 83 s (588 k-points) on 4 vCPUs (Intel Xeon), summing to 4.3 min.", "r²SCAN single point, 4 runs (18 atoms, spin-polarised): from 10 s (135 k-points, light settings) to 30 s (162 k-points, light settings) on 16 vCPUs, summing to 86 s.", "r²SCAN relaxation, 3 runs (spin-polarised): from 19 s (9 atoms, 225 k-points, 6 steps) to 65 s (18 atoms, 5×5×5 k-mesh, 5 steps) on 16 vCPUs (Intel Xeon), summing to 1.9 min.", "r²SCAN single point with band energies (18 atoms, 294 k-points, bands at 72 k-points, spin-polarised): 60 s on 16 vCPUs (Intel Xeon).", "Together these used 87 vCPU-minutes."]}}